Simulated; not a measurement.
{"formula": "K6Na3GaSb4", "space_group": "P6_3/mmc", "property": "point defect", "of": {"defect": "Ga on Na's site"}, "method": {"name": "HSE06 supercell at one k-point, with the atoms held where r²SCAN+rVV10 left them after a search in PBEsol, and corrected for its size", "program": "VASP 6.6.1, with our DFT code for the band gap and the permittivities, our DFT code for the step to the valence-band top, and pydefect 0.10.1 for the correction", "known_error": "This sort of defect wasn't checked systematically, but donors' levels deeper than 0.1 eV were 0.3 eV from measured ones on average, and anion vacancies' 0.5 eV. Any check of this hybrid's levels against measurement, here or in the notes, used r²SCAN's step from the supercell's highest filled level to the valence-band top. None was repeated with the hybrid's own step, which is used here. That step is calculated in our DFT code, and is taken to be the same in VASP."}, "notes": ["Charges from +2 to 0 were calculated, in a supercell of 56 atoms whose images lie 10.1 Å apart. There, at one mean-value k-point, away from Γ, VASP relaxed eleven defect structures with PBEsol, and then, with r²SCAN+rVV10, the best at each charge that the defect held. A relaxation stops, often at its first step in the second functional, once it is predicted to gain under 4 meV more in the first or 8 meV in the second, and that gain is counted. One that runs out of steps may have up to 50 meV left. The size correction (after Kumagai and Oba) uses a static permittivity of 9.8 to 12.2 by axis.", "Only the nearest neighbours are listed, so longer bonds may be left out.", "The remaining notes are on the crystal's structure and ground state.", "Without spin–orbit coupling, a narrow gap in r²SCAN+rVV10 of a compound of Sb, Te, Hg or Tl can be too wide as well as too narrow."], "caution": "Some of these results are doubtful; see the notes after them.", "values": {"host_band_gap_eV": 1.38, "stable_charges": [2, 0], "further_charges_may_be_stable": true, "transition_levels": [{"charges": "+2/0", "above_valence_band_eV": 0.66, "below_conduction_band_eV": 0.72}]}, "structure": {"cell": {"a": 10.103, "c": 10.422}, "sites": [["K", "12k", 0.208, 0.416, 0.5384], ["Na", "6h", 0.1153, 0.2306, 0.25], ["Ga", "2c", "1/3", "2/3", 0.25], ["Sb", "2a", 0, 0, 0], ["Sb", "6h", 0.482, 0.964, 0.25]], "relaxed_in": "r²SCAN+rVV10", "starting_structure": "a calculated one from the Materials Project"}, "ground_state": {"method": "r²SCAN+rVV10", "program": "our DFT code", "energy_above_hull_meV_per_atom": 0, "magnetic_order": "none"}, "notes_on_the_results": {"notes": ["VASP then ran HSE06 on three of the defect's structures and on the perfect cell, with the atoms held. Those are the states that were stable in r²SCAN or might become so, and the hybrid hasn't tested any other charge. The valence-band top is the perfect cell's highest level, moved by HSE06's own step from its k-point to the true top, and the gap of 1.4 eV is HSE06's by our DFT code. These values leave out spin–orbit coupling, which narrows the ground state's gap by 0.07 eV. The step from the perfect cell's highest filled level to the valence-band top is 0.22 eV, by two HSE06 runs in our DFT code on r²SCAN+rVV10's structures: the perfect supercell at its one k-point, and the crystal's own cell on a k-mesh. Having only one k-point shifts that level, usually downwards through the exact exchange, and counting the step from it cancels that error.", "As the Fermi level rises through the gap, the defect's charge goes from +2 to 0. (+2/0) lies 0.66 eV above the valence-band top and 0.72 eV below the conduction-band bottom. It takes more than one electron at once, but there the charge +1 lies 0.03 eV higher, so near that a negative U isn't shown. No negative state was found to be stable in the gap.", "Counting from the valence-band top, the study from r²SCAN+rVV10's energies, in the same gap, has (+2/+1) at 0.55 eV; (+1/0) at 0.63 eV.", "At a charge of +2, it has 4 Sb at 2.90 to 3.01 Å, 2 Na at 3.36 Å, 6 K at 3.48 to 3.93 Å and 1 Ga at 3.73 Å, where Na had 4 Sb at 3.30 to 3.38 Å, 6 K at 3.42 to 3.85 Å, 2 Na at 3.49 Å and 1 Ga at 3.82 Å. At a charge of 0, it has 4 Sb at 3.27 to 3.42 Å, 6 K at 3.33 to 3.81 Å, 2 Na at 3.45 Å and 1 Ga at 3.78 Å, where Na had 4 Sb at 3.30 to 3.38 Å, 6 K at 3.42 to 3.85 Å, 2 Na at 3.49 Å and 1 Ga at 3.82 Å.", "No run was made at a negative charge, since the search stops where PBEsol shows no level of the defect's own for more electrons, so such a state isn't ruled out."]}, "run_times": {"this_property": ["Our DFT code, r²SCAN single point (28 atoms, 3×3×3 k-mesh): 24 s on 4 vCPUs (AMD EPYC).", "Our DFT code, r²SCAN single point (28 atoms, 4×4×4 k-mesh): 7 s on 16 vCPUs (AMD EPYC).", "Our DFT code, r²SCAN single point with band energies, 3 runs (28 atoms, 3×3×3 k-mesh): from 12 s (bands at 6 k-points) to 18 s (bands at 18 k-points) on 16 vCPUs (AMD EPYC), summing to 45 s.", "Our DFT code, r²SCAN single point with band energies (28 atoms, 3×3×3 k-mesh, bands at 4 k-points): 36 s on 4 vCPUs (AMD EPYC).", "Our DFT code, HSE06 single point with band energies (28 atoms, 2×2×2 k-mesh, bands at 1 k-point): 2.2 min on 32 vCPUs (AMD EPYC).", "Our DFT code, r²SCAN DFPT Γ-point phonons, permittivity and Born charges with their ground state (28 atoms, 3×3×3 k-mesh, 4×4×4 k-mesh for the density and further k-points of its own for the field's response): 5.2 min on 16 vCPUs (AMD EPYC).", "pydefect, finite-size charge corrections, 10 runs: 2 to 3 s each on 4 vCPUs (AMD EPYC), summing to 24 s.", "Our DFT code, HSE06 single point of the perfect supercell for the step to the valence-band top (56 atoms, 1 k-point): 12 s on 16 vCPUs (Intel Xeon).", "Our DFT code, HSE06 single point with band edges for the step to the valence-band top (28 atoms, 27 k-points): 21 s on 16 vCPUs (Intel Xeon).", "Its runs, timed or not, include those on the perfect crystal, and the semilocal search for the defect's structures."]}}